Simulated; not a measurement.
{"material": "amorphous SiO₂/largely crystalline HfO₂ with an oxide layer of 75% V and 25% Sc", "family": "dipole layers between amorphous silica and largely crystalline hafnia", "design": {"dopant": "V", "codopant": "Sc", "share": 25}, "added_cations_1e14_per_cm2": {"Sc": 1.81, "V": 5.44}, "method": "Learned potentials made this structure. NEP89 quenched the two films, and PET-MAD relaxed them, and then, with every mass set to 25 u, melted the middle of the stack at 5000 K, held it at 3200 K for 4.5 ps, cooled it to 1400 K in 9 ps and then to 100 K, and relaxed it. r²SCAN at 500 eV (PAW, Γ point, dipole correction) then relaxed it for up to 12 steps, towards 0.12 eV/Å. Atoms tagged 0 stayed where the potentials put them, and those tagged 2 moved as one body. The undoped stacks' and crystalline oxides' values were calculated beforehand in the DFT code, with the same PAW files. A threshold shift is the vacuum step of a blank, which is the same stack with a layer of HfO₂, less this stack's.", "check_against_measurements": "This method missed its check: for six elements, differences between mean shifts were 0.32 V off, where 0.25 was allowed and predicting no change gives 0.44. That supports a large change's direction, and not its size. The other quantities are unchecked. Measured with Sc alone, in other stacks: −0.05 V for a whole film of its oxide, with fixed charge taken out (Adachi et al., ECS Transactions 11(4), 157, 2007). No measured shift was compared for V.", "limits": "There is no silicon channel, gate metal or fixed charge, and the layer was put at the interface by hand. The potentials have no explicit long-range electrostatics. PET-MAD's energies favour large dipoles more than r²SCAN's do, so it probably exaggerates differences between layers. The slab's free faces can set its gap. The melt's height is fixed by an assumed volume for each oxide, which the added thickness mostly repeats.", "note": "This is one small glass. Its step scatters from glass to glass by 0.6 to 1.2 V, depending on the layer, so only the mean of many is a prediction. A state's shares are as the DFT code divides it among the atoms, and another division would give other shares.", "zero_of_the_shifts": "The blank only adds HfO₂ to HfO₂, which should shift nothing, yet its vacuum step lies 0.26 ± 0.05 V from that of the stack with no layer, for an unknown cause. So the zero of these shifts is unsure by about that much, and those from the blank were mostly more negative than the measured ones. This layer's mean shift is negative from the blank and positive from the stack with no layer, so the calculation doesn't show which way it moves a threshold.", "threshold_shift_of_all_cells_V": {"mean": -0.127, "standard_error": 0.072, "cells": 121, "mean_from_the_stack_with_no_layer": 0.141}, "r2SCAN": {"vacuum_step_hafnia_less_silica_eV": -1.193, "slab_gap_eV": 1.533, "highest_filled_state_shares": {"Si": 0.0, "O": 0.96, "Hf": 0.04, "Sc": 0.0, "V": 0.0}, "lowest_empty_state_shares": {"Si": 0.01, "O": 0.25, "Hf": 0.0, "Sc": 0.0, "V": 0.73}, "threshold_shift_V": -0.659, "largest_force_left_eV_per_angstrom": 0.102, "dopants": {"Sc": {"effective_coordination_number": 4.44, "oxygen_bond_angstrom": 2.046, "share_of_its_oxygens_on_Si": 0.44, "share_of_its_oxygens_on_Hf": 0.56}, "V": {"effective_coordination_number": 3.93, "oxygen_bond_angstrom": 1.727, "share_of_its_oxygens_on_Si": 0.17, "share_of_its_oxygens_on_Hf": 0.71}}, "Si_O_Si_bridges": 43, "oxygens_on_one_Si": 10, "O_O_bonds": 0}, "structure_from_the_learned_potentials": {"cell_angstrom": [10.5, 10.5, 30.0], "elements": "Si Si Si O O O O O Si O O O O O O O O O Si O Si O O O Si O O O O O Si O Si O O Si Si O Si Si Si O O O Si O O O Si O O Si O Si Si O O O O O O O O Si O O O Si Si O Si Si Hf O O Hf Hf O Hf O O O O O O Hf O Hf O Hf Hf O O Hf Hf O O O O Hf O O Hf O O O O Hf Hf Hf O Hf O O O O O Hf O O O O O Hf O Hf Hf O Hf O O O Hf O Hf O O O O O Hf O O O O O Sc O O V O Sc O V O O O O O O O O V O V V O V O O", "tags": "10100011001001011011010010101011010110001111011001101101000110010101100012212221222112122222121212221112112111221111212111212122111122222121112111111111111111111111111111", "positions_angstrom": [[7.507, 7.04, 12.784], [5.356, 6.507, 6.088], [5.442, 1.696, 9.461], [4.18, 5.397, 5.927], [1.628, 4.806, 5.855], [1.114, 8.47, 8.022], [4.594, 2.707, 10.423], [6.813, 5.316, 10.223], [8.049, 5.33, 6.3], [6.78, 2.412, 8.753], [0.471, 2.727, 13.289], [6.089, 2.103, 6.236], [2.906, 4.525, 8.151], [2.807, 3.361, 12.355], [0.042, 10.028, 6.223], [7.951, 3.507, 11.828], [6.006, 6.616, 12.268], [6.75, 5.894, 5.495], [3.008, 5.597, 9.401], [7.442, 6.884, 14.405], [1.043, 8.726, 6.43], [5.539, 7.705, 10.011], [2.514, 9.02, 5.871], [9.442, 9.755, 8.556], [0.767, 1.014, 9.767], [4.476, 9.098, 7.774], [4.399, 8.986, 12.203], [7.927, 3.803, 6.808], [2.674, 8.618, 14.302], [8.487, 1.21, 7.005], [8.155, 4.883, 10.996], [2.151, 1.758, 10.209], [0.017, 8.71, 9.18], [0.765, 7.709, 12.214], [3.513, 2.834, 6.214], [1.637, 3.866, 13.392], [10.417, 1.433, 12.499], [0.571, 7.324, 5.769], [4.574, 1.642, 6.587], [4.758, 7.742, 8.608], [3.29, 2.23, 11.293], [8.864, 1.298, 13.219], [5.621, 0.348, 10.404], [3.77, 0.965, 12.173], [0.358, 5.767, 6.208], [10.203, 1.616, 10.892], [0.824, 9.877, 10.07], [5.62, 6.753, 7.671], [9.351, 6.058, 8.734], [1.749, 5.805, 10.404], [9.225, 4.843, 9.806], [4.083, 9.208, 6.193], [4.293, 5.36, 10.386], [1.638, 6.399, 11.943], [9.804, 0.37, 7.427], [9.71, 7.394, 9.607], [4.896, 7.964, 5.469], [0.142, 5.61, 7.829], [4.504, 1.344, 8.192], [6.201, 0.166, 12.984], [0.965, 5.192, 12.778], [0.369, 1.413, 8.132], [4.37, 0.25, 5.77], [5.592, 6.236, 10.739], [9.456, 5.36, 5.473], [3.163, 6.696, 12.525], [3.315, 7.041, 8.774], [3.813, 7.956, 13.317], [5.026, 10.471, 11.919], [8.207, 6.273, 7.62], [3.06, 4.377, 6.528], [7.349, 2.369, 7.217], [1.749, 4.93, 16.789], [9.87, 5.152, 24.475], [6.373, 7.959, 24.53], [2.85, 7.452, 19.073], [1.123, 9.11, 24.099], [9.872, 10.402, 24.476], [8.12, 3.86, 24.104], [5.817, 7.511, 16.814], [1.122, 7.641, 22.709], [1.12, 5.116, 22.517], [2.87, 5.153, 24.471], [3.949, 2.271, 15.949], [6.286, 9.072, 20.502], [2.872, 1.277, 23.001], [6.093, 3.149, 17.303], [8.124, 9.11, 24.104], [6.368, 2.71, 24.531], [6.371, 1.274, 23.006], [1.121, 3.861, 24.099], [8.119, 2.389, 22.717], [1.174, 8.547, 18.984], [2.872, 6.527, 23.001], [8.055, 10.34, 20.278], [4.63, 10.366, 22.518], [2.957, 5.966, 20.741], [2.872, 7.963, 24.526], [4.627, 5.117, 22.519], [4.622, 3.86, 24.101], [2.841, 0.852, 20.92], [8.04, 1.634, 19.121], [2.799, 1.374, 17.522], [8.122, 7.64, 22.715], [10.1, 6.329, 20.822], [6.216, 1.074, 20.823], [8.121, 5.113, 22.521], [6.411, 7.864, 18.892], [0.982, 5.012, 20.477], [10.118, 2.039, 18.719], [4.624, 7.641, 22.713], [9.869, 1.274, 23.004], [1.289, 0.81, 18.797], [9.938, 0.923, 20.679], [7.986, 8.544, 12.561], [7.628, 9.472, 18.389], [8.121, 10.364, 22.521], [7.847, 10.034, 13.852], [6.371, 5.151, 24.478], [9.605, 8.985, 20.334], [7.416, 5.51, 16.491], [8.534, 5.993, 12.117], [1.12, 10.366, 22.517], [9.864, 7.454, 19.083], [9.875, 7.962, 24.527], [4.44, 10.157, 20.378], [4.625, 9.11, 24.102], [1.119, 2.389, 22.71], [1.15, 10.073, 20.413], [6.226, 6.378, 20.887], [2.941, 8.809, 20.696], [0.051, 3.444, 19.998], [6.373, 6.524, 23.005], [4.622, 2.391, 22.711], [9.871, 6.525, 23.002], [6.372, 10.4, 24.48], [2.873, 10.403, 24.469], [9.585, 8.212, 17.155], [2.87, 2.713, 24.525], [4.716, 6.279, 19.011], [6.149, 2.281, 19.17], [4.49, 1.172, 18.737], [9.872, 2.712, 24.528], [8.017, 6.774, 18.882], [7.302, 9.872, 15.729], [2.835, 10.241, 16.572], [3.739, 8.514, 16.241], [0.743, 0.146, 12.846], [2.066, 4.256, 14.912], [7.993, 2.918, 13.483], [3.664, 4.333, 17.483], [0.764, 8.96, 13.725], [5.196, 5.026, 15.274], [4.758, 3.661, 16.397], [1.352, 3.01, 17.456], [9.583, 0.52, 17.211], [9.621, 9.503, 14.876], [5.43, 3.885, 20.116], [6.554, 2.659, 14.062], [8.788, 3.918, 14.637], [1.138, 5.916, 18.677], [10.308, 5.508, 16.289], [6.14, 6.48, 15.516], [2.757, 6.963, 16.982], [4.886, 5.448, 20.506], [8.868, 9.639, 16.621], [4.869, 7.594, 14.537], [8.871, 4.619, 16.289], [9.052, 3.443, 17.432], [4.345, 8.819, 18.557]]}, "structure_after_r2SCAN": {"cell_angstrom": [10.5, 10.5, 30.0], "elements": "Si Si Si O O O O O Si O O O O O O O O O Si O Si O O O Si O O O O O Si O Si O O Si Si O Si Si Si O O O Si O O O Si O O Si O Si Si O O O O O O O O Si O O O Si Si O Si Si Hf O O Hf Hf O Hf O O O O O O Hf O Hf O Hf Hf O O Hf Hf O O O O Hf O O Hf O O O O Hf Hf Hf O Hf O O O O O Hf O O O O O Hf O Hf Hf O Hf O O O Hf O Hf O O O O O Hf O O O O O Sc O O V O Sc O V O O O O O O O O V O V V O V O O", "tags": "10100011001001011011010010101011010110001111011001101101000110010101100012212221222112122222121212221112112111221111212111212122111122222121112111111111111111111111111111", "positions_angstrom": [[7.441, 6.866, 12.73], [5.356, 6.507, 6.088], [5.461, 1.67, 9.448], [4.18, 5.397, 5.927], [1.628, 4.806, 5.855], [1.114, 8.47, 8.022], [4.621, 2.668, 10.422], [6.776, 5.278, 10.1], [8.049, 5.33, 6.3], [6.78, 2.412, 8.753], [0.422, 2.697, 13.188], [6.089, 2.103, 6.236], [2.906, 4.525, 8.151], [2.787, 3.312, 12.263], [0.042, 10.028, 6.223], [7.806, 3.367, 11.646], [5.945, 6.421, 12.229], [6.75, 5.894, 5.495], [2.976, 5.596, 9.378], [7.4, 6.67, 14.343], [1.043, 8.726, 6.43], [5.518, 7.655, 10.02], [2.514, 9.02, 5.871], [9.442, 9.755, 8.556], [0.773, 0.988, 9.744], [4.476, 9.098, 7.774], [4.468, 8.937, 12.194], [7.927, 3.803, 6.808], [2.682, 8.521, 14.226], [8.487, 1.21, 7.005], [8.086, 4.777, 10.887], [2.164, 1.717, 10.158], [0.017, 8.71, 9.18], [0.727, 7.69, 12.171], [3.513, 2.834, 6.214], [1.608, 3.804, 13.273], [10.376, 1.375, 12.46], [0.571, 7.324, 5.769], [4.574, 1.642, 6.587], [4.758, 7.742, 8.608], [3.299, 2.171, 11.24], [8.819, 1.201, 13.15], [5.639, 0.305, 10.361], [3.762, 0.894, 12.113], [0.358, 5.767, 6.208], [10.185, 1.56, 10.853], [0.836, 9.856, 10.069], [5.62, 6.753, 7.671], [9.351, 6.058, 8.734], [1.694, 5.807, 10.345], [9.209, 4.799, 9.751], [4.083, 9.208, 6.193], [4.245, 5.294, 10.35], [1.601, 6.386, 11.882], [9.804, 0.37, 7.427], [9.707, 7.391, 9.606], [4.896, 7.964, 5.469], [0.142, 5.61, 7.829], [4.504, 1.344, 8.192], [6.231, 0.181, 12.922], [0.965, 5.169, 12.728], [0.369, 1.413, 8.132], [4.37, 0.25, 5.77], [5.552, 6.154, 10.678], [9.456, 5.36, 5.473], [3.142, 6.677, 12.399], [3.315, 7.041, 8.774], [3.816, 7.883, 13.236], [5.048, 10.435, 11.879], [8.207, 6.273, 7.62], [3.06, 4.377, 6.528], [7.349, 2.369, 7.217], [1.688, 4.692, 16.654], [9.757, 4.763, 24.258], [6.26, 7.57, 24.313], [2.732, 7.134, 18.917], [1.01, 8.721, 23.882], [9.759, 10.013, 24.259], [8.007, 3.47, 23.886], [5.755, 7.179, 16.73], [1.009, 7.251, 22.491], [1.007, 4.726, 22.3], [2.757, 4.763, 24.253], [3.821, 1.991, 15.715], [6.196, 8.727, 20.32], [2.759, 0.887, 22.783], [5.98, 2.814, 17.082], [8.01, 8.72, 23.886], [6.255, 2.32, 24.314], [6.258, 0.884, 22.788], [1.008, 3.471, 23.881], [8.006, 1.999, 22.5], [1.072, 8.25, 18.76], [2.759, 6.137, 22.783], [7.945, 10.002, 20.068], [4.517, 9.976, 22.301], [2.853, 5.604, 20.556], [2.759, 7.573, 24.309], [4.514, 4.727, 22.302], [4.509, 3.471, 23.884], [2.74, 0.516, 20.698], [7.924, 1.295, 18.912], [2.691, 1.138, 17.349], [8.009, 7.25, 22.497], [10.014, 5.983, 20.615], [6.097, 0.727, 20.597], [8.008, 4.724, 22.303], [6.3, 7.432, 18.792], [0.855, 4.639, 20.279], [9.992, 1.736, 18.507], [4.511, 7.251, 22.495], [9.756, 0.885, 22.786], [1.184, 0.553, 18.619], [9.823, 0.584, 20.471], [7.836, 8.385, 12.468], [7.512, 9.107, 18.188], [8.008, 9.974, 22.304], [7.83, 9.87, 13.751], [6.258, 4.761, 24.26], [9.498, 8.649, 20.12], [7.322, 5.19, 16.338], [8.476, 5.835, 12.055], [1.007, 9.976, 22.299], [9.783, 7.119, 18.886], [9.762, 7.572, 24.309], [4.339, 9.823, 20.16], [4.512, 8.721, 23.884], [1.006, 2.0, 22.492], [1.029, 9.758, 20.187], [6.115, 6.006, 20.667], [2.83, 8.471, 20.5], [-0.206, 3.162, 19.79], [6.26, 6.134, 22.787], [4.509, 2.001, 22.494], [9.758, 6.136, 22.785], [6.259, 10.011, 24.262], [2.76, 10.013, 24.252], [9.449, 7.849, 16.95], [2.756, 2.323, 24.307], [4.588, 5.948, 18.826], [6.036, 1.942, 18.944], [4.382, 0.852, 18.532], [9.759, 2.322, 24.311], [7.942, 6.422, 18.714], [7.18, 9.598, 15.57], [2.704, 9.976, 16.474], [3.686, 8.279, 16.172], [0.718, 0.109, 12.85], [2.071, 4.108, 14.791], [7.852, 2.78, 13.301], [3.593, 4.0, 17.318], [0.757, 8.907, 13.711], [5.094, 4.795, 15.1], [4.656, 3.363, 16.176], [1.245, 2.762, 17.297], [9.478, 0.143, 17.112], [9.537, 9.286, 14.755], [5.255, 3.521, 19.895], [6.424, 2.599, 13.947], [8.721, 3.793, 14.378], [1.072, 5.624, 18.525], [10.219, 5.218, 16.203], [6.046, 6.221, 15.382], [2.685, 6.674, 16.812], [4.745, 5.081, 20.317], [8.681, 9.297, 16.553], [4.836, 7.413, 14.454], [8.78, 4.336, 16.093], [8.928, 3.05, 17.12], [4.245, 8.502, 18.379]]}, "run_times": ["melt and quench of 2 cells with the learned potential PET-MAD, 64 runs (170 atoms): 3,135 to 6,532 s each on 4 vCPUs (AMD EPYC).", "r²SCAN relaxation, 127 runs (170 atoms): 95 to 1,466 s each on 16 vCPUs (AMD EPYC, Intel Xeon).", "HSE06 single point, 4 runs (170 atoms): 606 to 835 s each on 16 vCPUs (AMD EPYC)."]}